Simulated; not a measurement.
{"formula": "AlAs3O9", "space_group": "Cc", "property": "elastic stiffness", "method": {"name": "r²SCAN, from the stresses under strains of about 1% with the atoms relaxed, at 0 K", "program": "dft", "known_error": "In our tests of r²SCAN on semiconductors and insulators without moments, the bulk modulus was typically 6% from the measured one (167 crystals), and the shear modulus 4%, mostly too high (57)."}, "notes": ["The constants are the independent ones, in Voigt's notation, with x along a and y in the plane of a and b.", "The first three moduli are a polycrystal's, as Hill's means of Reuss's and Voigt's bounds, and they give the sound speeds and the Debye temperature. The hydrostatic bulk modulus is a single crystal's, in the limit of zero pressure. The minimum conductivity is Cahill's estimate of what vibrations alone would carry in the same solid fully disordered, at high temperature, and isn't the crystal's.", "An elastically stable crystal can still have unstable vibrations.", "The remaining notes are on the crystal's structure and ground state.", "The gap in r²SCAN is typically 20 to 30% too narrow, by our tests."], "values": {"bulk_modulus_GPa": 61.0, "shear_modulus_GPa": 42.9, "young_modulus_GPa": 104, "poisson_ratio": 0.22, "elastically_stable": true, "elastic_constants_GPa": {"C11": 114, "C12": 51.0, "C13": 23.3, "C22": 135, "C23": 40.6, "C33": 91.9, "C44": 38.6, "C55": 49.5, "C66": 59.0, "C15": -18.6, "C25": -2.9, "C35": 0.6, "C46": 2.8}, "density_g_per_cm3": 3.88, "hydrostatic_bulk_modulus_GPa": 58.6, "bulk_modulus_bounds_GPa": [58.6, 63.4], "shear_modulus_bounds_GPa": [41.2, 44.5], "universal_anisotropy_index": 0.47, "bulk_over_shear_modulus": 1.42, "young_moduli_along_x_y_z_GPa": [87.6, 101, 78.8], "linear_compressibilities_along_x_y_z_per_TPa": [6.34, 2.63, 8.1], "longitudinal_sound_speed_km_per_s": 5.52, "transverse_sound_speed_km_per_s": 3.32, "mean_sound_speed_km_per_s": 3.68, "debye_temperature_K": 465, "minimum_lattice_thermal_conductivity_W_per_m_K": 1.2}, "structure": {"cell": {"a": 13.337, "b": 6.591, "c": 9.596, "beta": 126.55}, "sites": [["Al", "4a", 0, 0.233, 0], ["As", "4a", 0.1271, 0.1036, 0.8158], ["As", "4a", 0.2391, 0.468, 0.7317], ["As", "4a", 0.3711, 0.0826, 0.681], ["O", "4a", 0.0114, 0.106, 0.8326], ["O", "4a", 0.1123, 0.038, 0.1647], ["O", "4a", 0.145, 0.3515, 0.7758], ["O", "4a", 0.1455, 0.3772, 0.0721], ["O", "4a", 0.2688, 0.2813, 0.6321], ["O", "4a", 0.2768, 0.077, 0.0062], ["O", "4a", 0.3613, 0.4411, 0.4152], ["O", "4a", 0.4064, 0.0384, 0.3544], ["O", "4a", 0.4823, 0.1678, 0.6705]], "relaxed_in": "r²SCAN", "starting_structure": "a calculated one from the Alexandria database"}, "ground_state": {"method": "r²SCAN", "program": "dft", "energy_above_hull_meV_per_atom": 29, "magnetic_order": "none"}, "run_times": {"this_property": ["r²SCAN relaxation in a fixed cell for the elastic constants, 9 runs (26 atoms, 60 k-points): from 16 s (2 steps) to 43 s (5 steps) on 16 vCPUs (AMD EPYC), summing to 5.2 min."]}}